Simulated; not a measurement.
{"formula": "RbNaReH9", "space_group": "Pnma", "property": "relaxed structure and formation energy", "method": {"name": "r²SCAN", "program": "dft", "known_error": "On compounds other than oxides and halides in our tests, it missed measured formation enthalpies by 0.06 eV per atom and volumes by 1.6% on average. Its competing phases and elements may have used any of our builds. Put on one zero, their energies agreed within 0.13 meV per atom in nine of ten, but about one magnetic run in fifty ended in another state."}, "notes": ["A learned potential took the relaxation's first steps, and DFT finished it. No distortion of lower symmetry was looked for, except any that an order of spins or orbitals brings, so the crystal may be unstable against one.", "The values with spin–orbit coupling rest on a further run, with no atom moved. All the others leave it out.", "The hull is built from a list of measured and predicted phases of these elements, in the same method. Most of those were relaxed by a learned potential and then loosely by DFT, which in a few left the potential's cell as it was.", "In our tests the cohesive energies of 22 transition metals missed by 0.4 eV per atom on average, and a compound carries its elements' errors in proportion.", "The formation energy leaves out zero-point energy, which matters with so much hydrogen.", "A label such as H1 counts that element's sites, in the structure's order.", "The formation energy is relative to bcc Rb, bcc Na, hcp Re and H₂ molecules.", "Our list of phases has no other structure of this formula, so none was compared.", "The gap in r²SCAN is typically 20 to 30% too narrow, by our tests.", "With spin–orbit coupling a gap in r²SCAN is usually too narrow, so it needn't be nearer the real one than the gap without."], "values": {"formation_energy_eV_per_atom": -0.313, "energy_above_hull_meV_per_atom": 0, "cohesive_energy_eV_per_atom": 2.85, "band_gap_eV": 5.87, "gap_is_direct": false, "least_direct_gap_eV": 5.88, "density_g_per_cm3": 3.82, "volume_Å3_per_atom": 11.0, "magnetic_order": "none", "formation_energy_with_spin_orbit_eV_per_atom": -0.306, "band_gap_with_spin_orbit_eV": 5.67, "least_direct_gap_with_spin_orbit_eV": 5.68, "dimensions_of_bonding": 3, "is_polar": false, "nearest_neighbours_Å": {"Re–H": 1.66, "Na–H": 2.41, "Rb–H": 2.87}, "neighbours": {"Rb": "17 H at 2.87 to 3.33 Å", "Na": "13 H (8 at 2.41 to 2.48 and 5 at 2.82 to 2.98 Å)", "Re": "9 H at 1.66 to 1.70 Å", "H1": "1 Re at 1.67 Å and 3 Rb (2 at 3.05 and 1 at 3.22 Å)", "H2": "1 Re at 1.68 Å, 3 Na (2 at 2.82 and 1 at 3.03 Å) and 2 Rb at 3.28 and 3.33 Å", "H3": "1 Re at 1.66 Å and 2 Rb at 3.02 Å", "H4": "1 Re at 1.70 Å, 2 Na at 2.41 and 2.45 Å and 1 Rb at 2.87 Å", "H5 and H6": "1 Re at 1.70 Å, 1 Na at 2.42 to 2.48 Å and 2 Rb at 2.91 to 3.00 Å"}, "shortest_distances_of_other_pairs_Å": {"Na–Re": 3.37, "Rb–Re": 3.8}, "lowest_mixture_of_other_formulas": [{"formula": "Na2ReH9", "space_group": "Pnma", "share_of_atoms": 0.5, "formation_energy_eV_per_atom": -0.275, "structure_is_by_analogy": true}, {"formula": "Rb2ReH9", "space_group": "P-62m", "share_of_atoms": 0.5, "formation_energy_eV_per_atom": -0.321, "structure_is_by_analogy": true}], "energy_above_that_mixture_meV_per_atom": -15}, "structure": {"cell": {"a": 9.413, "b": 5.567, "c": 10.081}, "sites": [["Rb", "4c", 0.021, 0.25, 0.1751], ["Na", "4c", 0.1347, 0.25, 0.5764], ["Re", "4c", 0.279, 0.25, 0.8852], ["H", "4c", 0.1029, 0.25, 0.8654], ["H", "4c", 0.3392, 0.25, 0.042], ["H", "4c", 0.3869, 0.25, 0.755], ["H", "8d", 0.0926, 0.5377, 0.4016], ["H", "8d", 0.2008, 0.0271, 0.9739], ["H", "8d", 0.2315, 0.0373, 0.7734]], "relaxed_in": "r²SCAN", "before_relaxation": {"source": "a guess, made by putting other elements into another crystal's structure, and relaxing or resizing it with learned potentials", "space_group": "Pnma", "cell": {"a": 9.317, "b": 5.489, "c": 10.223}, "sites": [["Rb", "4c", 0.0241, 0.25, 0.1697], ["Na", "4c", 0.136, 0.25, 0.5727], ["Re", "4c", 0.2796, 0.25, 0.8829], ["H", "4c", 0.1019, 0.25, 0.8637], ["H", "4c", 0.347, 0.25, 0.0349], ["H", "4c", 0.384, 0.25, 0.7512], ["H", "8d", 0.0908, 0.5331, 0.3952], ["H", "8d", 0.1998, 0.0285, 0.9733], ["H", "8d", 0.2292, 0.0336, 0.7744]]}}, "notes_on_the_results": {"notes": ["Through its 13 H, Na shares faces with 4 Re, edges with 2 Na, and corners with 4 Na. Through its 9 H, Re shares faces with 4 Na. That count leaves out Rb.", "The relaxed crystal is itself among the listed phases, one built by analogy with a form of KNaReH₉.", "No moments survive from a start with parallel spins.", "The band gap is indirect, from Γ to a point near k = (0.39, 0, 0). At their nearest, the two edges' k-points lie 0.26 Å⁻¹ apart. The least direct gap lies at a point near k = (0.22, 0, 0). Here k is in the reciprocal axes of the conventional cell."]}, "run_times": {"relaxation_and_ground_state": ["The learned potential PET-MAD, first guess at the structure, which DFT may not use (48 atoms): 17 s on 4 vCPUs (AMD EPYC).", "r²SCAN single point, 2 runs (48 atoms): 21 s (90 k-points) and 25 s (24 k-points, spin-polarised) on 16 vCPUs (Intel Xeon).", "r²SCAN single point (48 atoms, 12 k-points): 19 s on 4 vCPUs (Intel Xeon).", "r²SCAN relaxation (48 atoms, 24 k-points, 6 steps): 23 s on 16 vCPUs (Intel Xeon).", "r²SCAN single point with band energies, 3 runs (48 atoms, 24 k-points): from 5 s (bands at 22 k-points) to 10 s (bands at 59 k-points) on 16 vCPUs, summing to 24 s.", "r²SCAN+SOC single point with band energies, 2 runs (48 atoms, 12 k-points): 10 s (with a search for the band edges over many further k-points) and 27 s (bands at 15 k-points) on 16 vCPUs.", "Together these used 37 vCPU-minutes."]}}